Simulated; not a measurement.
{"film": "CoSi", "face": "CoSi(100)", "precursor": "Co(iPr-dad)2", "co_reactants": ["SiH3N(CH3)2"], "abbreviations": {"iPr-dad": "1,4-diisopropyl-1,4-diazabutadiene, C8H16N2"}, "about": "A calculated cycle of thermal atomic layer deposition (ALD), in growth on one face of the film itself, so it says nothing of nucleation on another material. Its values are calculated, and use a measurement only where they say so. The precursor and the process may never have been tried, and volatility wasn't calculated. * marks an adsorbed species, (g) a gas and (s) a solid. Formulas show which atoms are joined, and no multiple bonds.", "caveat": "In rev-vdW-DF2's tests of this slab with Cl, CO and an adatom, a finer k-mesh than the energies' moved an energy of adsorption by up to 0.008 eV (0.5%), a wider cell (where the site was the same) by 0.005 eV (0.3%), and more held layers by 0.01 eV (0.7%), where the percentages are of those energies' mean size. The clean slab has no moment in rev-vdW-DF2, but r²SCAN+rVV10 has a magnetic state that is 20 meV an atom lower, which isn't used.", "series": ["Thermal ALD on CoSi(100) with SiH3N(CH3)2, in which the metal's precursor changes", "Thermal ALD on CoSi(100) from Co(iPr-dad)2, in which the co-reactant changes", "Thermal ALD from Co(iPr-dad)2 and SiH3N(CH3)2, in which the film or its face changes"], "conditions": "Co(iPr-dad)2 at 10 Pa for 2 s, then SiH3N(CH3)2 at 100 Pa for 10 s, each followed by 5 s in vacuum.", "method": {"slab": "The slab was cut from the crystal at rev-vdW-DF2's lattice (a = 4.419 Å), and is 7.5 Å thick, with its lowest 50% of atoms held and Co and Si outermost. In rev-vdW-DF2 it had the lowest surface energy, by only 1 to 3%, of 29 endings of 6 low-index faces that aren't polar, each in its smallest cell, at chemical potentials midway between those of the film's equilibria with its two neighbouring solids.", "dft": "Plane-wave PAW DFT in our DFT code. Each adsorbed fragment and each step was calculated alone on a slab about 11 to 14 Å wide. Learned potentials proposed poses and paths, and rev-vdW-DF2 gave the structures and the adsorbates' harmonic vibrations. r²SCAN+rVV10, optB88-vdW and RPBE are single points on those. optB88-vdW is close kin to rev-vdW-DF2, so their agreement shows little. RPBE has no dispersion, and can leave a molecule unbound on those structures, which acts as a false barrier to its landing, so its kinetics means little for bulky precursors. r²SCAN+rVV10 would make this slab a magnet, so for states with a moment it ran without spin, and rev-vdW-DF2's change with spin was added. ", "network": "The steps were listed by rule: the loss of each ligand, the scissions of small fragments, chosen transfers of H and of ligands, and the ways to volatile products. A step outside that list may be faster. A metal complex or silane that any of our cycles doses is taken only in the pose in which it lands, even where a step makes it on the face. Some have a form that is lower by 0.2 to about 2 eV, so such a step can be far too slow. A larger ligand breaks down only by the one or two routes that a rough search with the learned potential PET-MAD found easiest, and takes H in one order. That choice matters: for one Ru precursor, adding other cycles' carbon fragments cut the growth 7 to 600 times, and the precursor's own deposition thousands of times.", "rates": "Harmonic transition-state theory, on the adsorbates' own modes less a saddle's lowest, with those under 50 cm⁻¹ raised to that, and ideal gases with their full entropy. There's no tunnelling, and equivalent paths count once. Diffusion and a molecule's landing in its adsorbed state are assumed to have no barrier. An atom joins or leaves a solid, with no barrier, as a bare adatom. On a flat face a lone one usually lies well above the solid, so the last ligand may leave more easily at a real step or island. A metal atom can also do so with one of the face's O, as at a kink, and in a further run with one halogen. Either can give etching, which may or may not be real. Where DFT's layers of a compound film's own elements, or of Al or Zn, gather into islands, atoms also pass straight between those and the solids, which can speed etching as well as growth, though a step's values are a lone adatom's. Other atoms first have to leave theirs.", "simulation": "Our own mean-field rate equations, with 15 sites a nm² and nothing fitted to measurements, ran from the clean face for up to 100 cycles. Residues can go on building up for thousands, so even a growth that isn't marked as still changing may later fall, or stop. By-products never return, one with a metal, Si or B but no C or H leaves no faster than its vapour pressure in that functional allows (where it isn't also a reactant, and the calculated solids and 100 Pa of O2 can make it up; RPBE's is often many powers of ten above the others', and can give false etching), and the face keeps its structure. In a cycle, residues stay on top and block the face, and a solid that their chemical potentials favour is only noted. The precursor was also run by itself, on the steps that all its cycles on this face share, and once more with its metal's carbides, nitrides, oxides and phosphides free to grow and one atomic layer of the film within reach. Any carbon of its own can also become graphite, with no barrier, in a third such run, and in no other. In those three its own O, and its N except on a nitride, are crowded as its other fragments are. No other solid has a surface of its own, so the model can miss the growth of an oxide that ends a real window. The cycles ended sooner only where they repeated exactly, or were very slow to integrate. Any others are marked as still changing if their deposit varied by over 5% plus 0.005 atoms a nm² in the last 30, unless they swing. A swing's mean can depend on the time steps. The metal and each calculated compound of the film's two elements can grow, with no barrier to nucleation or to mixing, though a bare metal atom reaches a compound only through its pure solid, and one atomic layer of the earlier film can react in each cycle, or in the whole of a reactant's run by itself. Many windows rest on that depth. Si or B that nothing takes up stays adsorbed, so its dose limits itself by assumption. Bare foreign adatoms that are under 1e-20 a site name no solid, unless the face also holds islands of them, or bare carbon chains.", "crowding": "A fragment's binding weakens as in DFT's layers of it, or of one with the same two or more atoms other than H, and steeply beyond the densest, which a small cell can make too sharp for a large ligand. Any other, and NH3, is raised by the layer's spreading pressure times its van der Waals footprint, and if it's volatile by at most its binding. Any attraction in DFT's layers is left out, unless single atoms gather into islands. A gas with a calculated vapour pressure counts as volatile above 1e-4 Pa, a sharp switch that can itself start or stop the growth. Only this cycle's own layers lend their curves, so another cycle on this face may crowd the same fragment differently. A molecule that may lie on top of the layer takes almost no room, so one that evaporates slowly can pile up past a layer. A metal complex's saddle is raised as its reactants are, and any other by the mean of its two sides. There are no hydrogen bonds between unlike species, so NH3 and H2O are hindered too much. In 5678 of our rev-vdW-DF2 calculations of a fragment or a saddle in a layer of another, made after this rule was chosen, the mean rise was 0.52 eV, and 0.80 eV by this rule, whose mean error was 0.50 eV (77% of the rises' mean size). 40% of those layers were of O, CO, Cl or F, and 75% on pure metals. A full layer can jam, since a step's products need their whole size in it, which can give a false lack of growth. Growth can be very sensitive to those sizes: making one residue 7% smaller cut one cycle's a hundredfold, and giving fragments that differ only in H their own sizes, in place of one, moved some onsets by over 200 K, in several functionals alike. The model also assumes that H crowds only H, that bare metal atoms crowd only each other, that a co-reactant's own O, N, halogen, Si, B, Al or Zn species crowd only each other (but for O beside a halide or oxide precursor), and that all the rest crowd each other. In DFT's layers those groups do crowd each other. The assumption stands in for a real layer's defects and for reactions on top of it, so the groups' amounts can add up to more than a real face holds. One further run has a single group. Where a layer was calculated in two cells, and its lone fragment binds more strongly in the wider one than in the narrower, that gain is left out, as is any smaller repulsion."}, "checks_against_measurements": ["This model missed our pass mark against published processes (70% of each outcome right, and temperatures within 50 K, better than guessing their median and 75% in order). So did an earlier version, whose cases guided its changes. It ran at its own doses, on flat faces, and is fitted to no case, but wasn't built blind to any. Growth counted, self-limited or not, at any temperature that the paper tried, unless one foreign solid stayed favoured. The figures are rev-vdW-DF2's. Its new cases are too few for a pass. Of 6 processes that grew the metal, it grew it in 3, but all of those are just old cases with one more dose. In 6 that grew an oxide or a nitride, it grew no metal, but nothing else either. For 7 precursors, its temperatures of decomposition were a mean 219 K from the published ones (42% of the absolute temperature; +162 K with its sign), or 120 K (23%; +40 K) if their carbon can become graphite, against 85 K for guessing their median. Many of the published ones are only upper bounds, and one is disputed. On the old cases, which are no test of the changes, it grew the metal in 19 of the 24 that did (RPBE in 4, and rev-vdW-DF2 in 2 if every adsorbate crowds every other), and wrongly in 3 of the 11 that didn't. It was off by 78 K (16%; +58 K) in 18 lowest reported temperatures of growth, against 47 K for guessing, and by 267 K (50%; +255 K) in 8 of decomposition, or 126 K (24%; +37 K) with graphite, against 86 K. Temperatures outside 50 to 650 °C count as those ends, and without graphite 9 of the 15 precursors didn't decompose below 650 °C. Most of the processes that grew the metal burn the ligands of Ru, Rh or Ir, and none confirms the model's growth from a chloride, or of a silicide or an aluminide.", "Against the tabulated enthalpies of 26 whole reactions of 12 precursors (halides, carbonyls and RuO₄), for each molecule of precursor, the mean absolute error was 1.57 eV (47% of the mean size) in rev-vdW-DF2, 1.59 (47%) in r²SCAN+rVV10, 1.94 (57%) in optB88-vdW and 1.76 (52%) in RPBE. Every one was too far uphill in every method, so the methods' spread doesn't show this error. VASP repeated three of them in all but RPBE, and was a further 0.05 to 0.36 eV uphill (2% to 13% of the error). In rev-vdW-DF2, 93 differences between them of over 0.3 eV (5.1 on average) were 15% off, and 95% had the right sign. So rev-vdW-DF2 missed our pass mark (0.5 eV and 15%). For 3 that burn two precursors' ligands, the mean absolute error was 5.53 eV (8.9% of the mean size) in rev-vdW-DF2, 4.46 (7.1%) in r²SCAN+rVV10, 5.67 (9.1%) in optB88-vdW and 4.88 (7.8%) in RPBE. So rev-vdW-DF2 missed our pass mark (the same).", "Against 15 barriers of small molecules on Ru, Rh, Ir and NiAl, derived from measurements (three are those of functionals that match molecular beams, one of them RPBE), the mean absolute error was 0.41 eV (46% of the mean size) in rev-vdW-DF2, 0.50 (55%) in r²SCAN+rVV10, 0.35 (39%) in optB88-vdW and 0.16 (18%) in RPBE. On average rev-vdW-DF2 put the 7 from the gas 0.56 eV (77%) too low, the 5 splittings on the surface 0.29 eV (31%) too low and the 3 recombinations 0.28 eV (22%) too high. In rev-vdW-DF2, 29 differences between them of over 0.2 eV (0.87 on average) were 58% off, and 86% had the right sign. So rev-vdW-DF2 missed our pass mark (0.2 eV and 25%, with differences under 50% off and 85% right in sign). RPBE met it. Trends between faces are barely tested. No measured case had a halogen, a precursor or a large ligand, or was on Mo or a silicide.", "Against 9 binding energies of H, O and small molecules on Ru, Rh and Ir, derived from measurements, the mean absolute error was 0.33 eV (29% of the mean size) in rev-vdW-DF2, 0.49 (43%) in r²SCAN+rVV10, 0.33 (29%) in optB88-vdW and 0.29 (25%) in RPBE. In rev-vdW-DF2, all of them were too strong. RPBE's error is mostly that of NH₃ and two alkanes, which it binds too weakly or not at all. In rev-vdW-DF2, 7 differences between them of over 0.2 eV (0.61 on average) were 25% off, and 100% had the right sign. So rev-vdW-DF2 missed our pass mark (0.2 eV and 25%, with differences under 50% off and 85% right in sign). Trends between faces are barely tested. No measured case had a halogen, a precursor or a large ligand, or was on Mo or a compound."], "this_network": {"fragments": 86, "steps": {"with a saddle": 119, "with no saddle on their lowest proposed path": 1, "with an estimated top": 1}, "layers": 16}, "how_steps_are_given": "Each functional's list is the reaction energy and the barrier (electronic, in eV), and log10 of the rate constant per second at 200, 300 and 400 °C. All are for the bare face, and count from reactants that lie apart, so crowding changes them. A rate is the constant times each reactant's coverage, and a landing's is for one site at its dose's pressure. The bonds and the prefactor are rev-vdW-DF2's, and the prefactor goes with the electronic barrier at 300 °C. The lists of fastest steps rank only scissions, chosen transfers and desorption, and not additions or most other reverse steps, which may be faster.", "cycle": {"simulation": "rev-vdW-DF2's at 400 °C", "outcome": "no growth of CoSi, with solid C favoured", "route": "A closed route for one unit of film, which doesn't run at any useful rate. It's pieced together from the commonest steps in any of that simulation's cycles, with a preference for taking up a co-reactant and for ordinary by-products.", "net": {"reaction": "Co(iPr-dad)2(g) + SiH3N(CH3)2(g) → CoSi(s) + iPr-dad(g) + CH3CH(CH3)NCCHNC(CH3)CH3(g) + CH3NCH2(g) + 3 H2(g)", "electronic energy, and free energy at 200, 300 and 400 °C with each gas at 1 bar, in eV": {"rev-vdW-DF2": [2.21, -1.14, -1.73, -2.32], "r²SCAN+rVV10": [3.07, -0.28, -0.86], "optB88-vdW": [2.6, -0.75, -1.34, -1.93], "RPBE": [1.09, -2.26, -2.85, -3.44]}, "by_other_methods": {"about": "Enthalpy at 298 K, partly from measurement. The gases and the solid's free atoms are in each method, in Gaussians, with rev-vdW-DF2's vibrations. The atoms condense by their elements' measured enthalpies of sublimation (CRC Handbook, 2000), and a compound forms from its elements in rev-vdW-DF2. It has no spin–orbit coupling, whose lowering of a heavy atom would put deposition further downhill. No rate or simulation uses it. Against the tabulated enthalpies of 12 reductions of gaseous halides and oxides by H₂, the mean absolute error was 0.46 eV (20% of the mean size) in ωB97M-V, 0.55 (23%) in ωB97M(2) and 0.35 (15%) in CCSD(T). So ωB97M-V missed our pass mark (0.5 eV and 15%). On the 26 reactions by which the slabs' methods were checked, the mean absolute error was 0.72 eV (21% of the mean size) in ωB97M-V, 0.85 (25%) in ωB97M(2) and 0.32 (9.4%) in CCSD(T). On the 3 that burn ligands, the mean absolute error was 1.68 eV (2.7% of the mean size) in ωB97M-V, 1.68 (2.7%) in ωB97M(2) and 0.32 (2.1%) in CCSD(T) (on the 1 that gave a value). No scored case had Rh or Ir. The double hybrid ωB97M(2) can break down on Ni and Co complexes: it gives 4.0 eV for Ni(CO)4 → Ni + 4 CO, over twice CCSD(T)'s 1.9. No scored case had Co.", "enthalpy_at_25_°C_eV": {"ωB97M-V": 2.04, "ωB97M(2)": 2.29}}}, "doses": [{"dose": "Co(iPr-dad)2", "sum": "Co(iPr-dad)2(g) + Si* → CoSi(s) + iPr-dad(g) + CH3CH(CH3)NCCHNC(CH3)CH3(g) + H2(g)", "steps": [{"step": "Co(iPr-dad)2(g) → Co(iPr-dad)2*", "rev-vdW-DF2": [-2.17, 0.0, 3.6, 3.6, 3.6], "r²SCAN+rVV10": [-2.12, 0.0, 3.6, 3.6, 3.6], "optB88-vdW": [-2.29, 0.0, 3.6, 3.6, 3.6], "RPBE": [0.75, 0.75, -14.5, -13.0, -11.9]}, {"step": "Co(iPr-dad)2* → Co(iPr-dad)* + iPr-dad*", "note": "Its top is the highest of several saddles.", "rev-vdW-DF2": [-2.52, 0.0, 13.0, 13.1, 13.1], "r²SCAN+rVV10": [-2.57, 0.0, 13.0, 13.1, 13.1], "optB88-vdW": [-2.24, 0.0, 13.0, 13.1, 13.1], "RPBE": [-2.08, 0.07, 12.7, 12.8, 12.9], "bonds_at_the_saddle": "Co–N 2.72 Å", "log10_prefactor": 13.1}, {"step": "Co(iPr-dad)* → Co(CH3CH(CH3)NCHCNCH(CH3)CH3)* + H*", "rev-vdW-DF2": [-0.04, 0.68, 8.5, 9.5, 10.2], "r²SCAN+rVV10": [-0.21, 0.62, 9.1, 10.0, 10.6], "optB88-vdW": [0.11, 0.73, 7.9, 9.0, 9.8], "RPBE": [0.23, 0.36, 11.7, 12.0, 12.2], "bonds_at_the_saddle": "C–H 1.60 Å", "log10_prefactor": 15.5}, {"step": "Co(CH3CH(CH3)NCHCNCH(CH3)CH3)* → Co* + CH3CH(CH3)NCHCNCH(CH3)CH3*", "rev-vdW-DF2": [0.6, 1.19, 0.8, 3.0, 4.6], "r²SCAN+rVV10": [0.74, -1.9, 0.8, 2.7], "optB88-vdW": [0.55, 1.09, 1.9, 3.9, 5.4], "RPBE": [0.45, 0.92, 3.7, 5.4, 6.6], "bonds_at_the_saddle": "Co–C 3.60 Å", "log10_prefactor": 13.5}, {"step": "iPr-dad* → iPr-dad(g)", "rev-vdW-DF2": [2.8, 2.8, -9.3, -4.2, -0.6], "r²SCAN+rVV10": [3.16, 3.16, -13.2, -7.4, -3.4], "optB88-vdW": [2.74, 2.74, -8.7, -3.7, -0.2], "RPBE": [0.53, 0.53, 13.0, 13.1, 13.1], "log10_prefactor": 20.4}, {"step": "CH3CH(CH3)NCHCNCH(CH3)CH3* → CH3CH(CH3)NCCHNC(CH3)CH3* + H*", "rev-vdW-DF2": [0.49, 0.86, 4.4, 5.8, 6.8], "r²SCAN+rVV10": [0.51, 0.88, 4.2, 5.6, 6.6], "optB88-vdW": [0.55, 0.94, 3.6, 5.1, 6.2], "RPBE": [0.67, 1.05, 2.4, 4.1, 5.4], "bonds_at_the_saddle": "C–H 1.72 Å", "log10_prefactor": 13.3}, {"step": "CH3CH(CH3)NCCHNC(CH3)CH3* → CH3CH(CH3)NCCHNC(CH3)CH3(g)", "rev-vdW-DF2": [3.63, 3.63, -16.4, -9.8, -5.2], "r²SCAN+rVV10": [4.07, 4.07, -21.1, -13.6, -8.4], "optB88-vdW": [3.55, 3.55, -15.5, -9.0, -4.5], "RPBE": [1.18, 1.18, 9.7, 11.8, 13.1], "log10_prefactor": 22.1}, {"step": "2 H* → H2*", "rev-vdW-DF2": [-0.21, 0.22, 11.6, 12.0, 12.3], "r²SCAN+rVV10": [-0.26, 0.16, 12.2, 12.5, 12.7], "optB88-vdW": [-0.2, 0.26, 11.1, 11.6, 11.9], "RPBE": [-0.21, 0.26, 11.1, 11.6, 11.9], "bonds_at_the_saddle": "H–H 1.97 Å", "log10_prefactor": 13.9}, {"step": "H2* → H2(g)", "rev-vdW-DF2": [0.66, 0.66, 8.5, 9.6, 10.3], "r²SCAN+rVV10": [0.83, 0.83, 6.6, 8.0, 9.0], "optB88-vdW": [0.59, 0.59, 9.2, 10.2, 10.8], "RPBE": [0.44, 0.44, 10.8, 11.5, 11.9], "log10_prefactor": 15.3}, {"step": "Co* → Co(s)", "note": "r²SCAN+rVV10's energy is left out, since the adatom's borrowed change with spin wouldn't cancel against the solid's own. That functional's simulation still uses it.", "reaction_energy_eV": {"rev-vdW-DF2": -1.12, "optB88-vdW": -1.08, "RPBE": -0.96}}, {"step": "Co(s) + Si* → CoSi(s)", "reaction_energy_eV": {"rev-vdW-DF2": -1.09, "r²SCAN+rVV10": -0.94, "optB88-vdW": -1.0, "RPBE": -1.05}}]}, {"dose": "SiH3N(CH3)2", "sum": "SiH3N(CH3)2(g) → CH3NCH2(g) + 2 H2(g) + Si*", "steps": [{"step": "SiH3N(CH3)2(g) → SiH3N(CH3)2*", "rev-vdW-DF2": [-2.05, 0.0, 5.0, 4.9, 4.9], "r²SCAN+rVV10": [-2.34, 0.0, 5.0, 4.9, 4.9], "optB88-vdW": [-1.97, 0.0, 5.0, 4.9, 4.9], "RPBE": [-0.81, 0.0, 5.0, 4.9, 4.9]}, {"step": "SiH3N(CH3)2* → SiH2N(CH3)2* + H*, with no saddle by assumption", "note": "Many starts of SiH3N(CH3)2* fell apart as they relaxed on the learned potential PET-MAD, so the simulation lets it split and rejoin with no saddle, beside any path that has one. DFT didn't test that.", "reaction_energy_eV": {"rev-vdW-DF2": -0.26, "r²SCAN+rVV10": -0.38, "optB88-vdW": -0.12, "RPBE": -0.17}}, {"step": "SiH2N(CH3)2* → SiHN(CH3)2* + H*", "rev-vdW-DF2": [0.32, 0.41, 9.6, 10.3, 10.8], "r²SCAN+rVV10": [0.36, 0.51, 8.4, 9.3, 10.0], "optB88-vdW": [0.31, 0.39, 9.8, 10.4, 10.9], "RPBE": [0.28, 0.33, 10.4, 11.0, 11.4], "bonds_at_the_saddle": "Si–H 2.36 Å", "log10_prefactor": 13.9}, {"step": "SiHN(CH3)2* → SiN(CH3)2* + H*", "rev-vdW-DF2": [0.36, 0.36, 9.7, 10.4, 10.9], "r²SCAN+rVV10": [0.51, 0.51, 8.1, 9.1, 9.8], "optB88-vdW": [0.37, 0.38, 9.6, 10.4, 10.9], "RPBE": [0.31, 0.31, 10.2, 10.9, 11.3], "bonds_at_the_saddle": "Si–H 2.42 Å", "log10_prefactor": 13.6}, {"step": "SiN(CH3)2* → N(CH3)2* + Si*", "note": "Its lowest proposed path had no saddle. Any further barrier is the height of a pose on that path over the lowest one.", "rev-vdW-DF2": [-0.2, 0.32, 11.2, 11.8, 12.2], "r²SCAN+rVV10": [-0.23, 0.29, 11.5, 12.0, 12.4], "optB88-vdW": [-0.2, 0.29, 11.5, 12.0, 12.4], "RPBE": [-0.22, 0.28, 11.6, 12.1, 12.5], "log10_prefactor": 14.6}, {"step": "N(CH3)2* → CH3NCH2* + H*", "rev-vdW-DF2": [0.25, 0.79, 5.8, 7.0, 7.9], "r²SCAN+rVV10": [0.19, 0.74, 6.2, 7.4, 8.2], "optB88-vdW": [0.32, 0.9, 4.6, 6.1, 7.1], "RPBE": [0.37, 0.93, 4.3, 5.8, 6.9], "bonds_at_the_saddle": "C–H 1.67 Å", "log10_prefactor": 13.9}, {"step": "CH3NCH2* → CH3NCH2(g)", "rev-vdW-DF2": [1.88, 1.88, -1.0, 2.3, 4.6], "r²SCAN+rVV10": [2.12, 2.12, -3.5, 0.2, 2.8], "optB88-vdW": [1.84, 1.84, -0.6, 2.6, 4.9], "RPBE": [0.9, 0.9, 9.4, 10.9, 11.9], "log10_prefactor": 18.8}, {"step": "2 H* → H2*", "times": "2", "values": "as above"}, {"step": "H2* → H2(g)", "times": "2", "values": "as above"}]}]}, "competing_reactions": {"fastest_steps_of_each_reactant_and_ligand": {"Co(iPr-dad)2*": [{"step": "Co(iPr-dad)2* → Co(iPr-dad)* + iPr-dad*", "values": "as above"}, {"step": "Co(iPr-dad)2* → Co(CH3CH(CH3)NCHCNCH(CH3)CH3)(iPr-dad)* + H*", "rev-vdW-DF2": [-2.06, 0.82, 7.6, 8.9, 9.9], "r²SCAN+rVV10": [-2.1, 0.99, 5.7, 7.4, 8.6], "optB88-vdW": [-1.91, 0.85, 7.3, 8.6, 9.6], "RPBE": [-1.4, 0.31, 13.0, 13.1, 13.1], "bonds_at_the_saddle": "C–H 1.79 Å", "log10_prefactor": 16.1}, {"step": "Co(iPr-dad)2* → Co(iPr-dad)2(g)", "rev-vdW-DF2": [2.17, 2.17, 0.0, 4.0, 6.7], "r²SCAN+rVV10": [2.12, 2.12, 0.5, 4.4, 7.1], "optB88-vdW": [2.29, 2.29, -1.3, 2.9, 5.8], "RPBE": [-0.75, 0.0, 13.0, 13.1, 13.1], "log10_prefactor": 23.0}], "SiH3N(CH3)2*": [{"step": "SiH3N(CH3)2* → SiH2N(CH3)2* + H*", "rev-vdW-DF2": [-0.26, 0.07, 12.8, 12.9, 12.9], "r²SCAN+rVV10": [-0.38, 0.09, 12.6, 12.7, 12.8], "optB88-vdW": [-0.12, 0.09, 12.6, 12.7, 12.8], "RPBE": [-0.17, 0.08, 12.7, 12.8, 12.9], "bonds_at_the_saddle": "Si–H 2.26 Å", "log10_prefactor": 13.5}, {"step": "SiH3N(CH3)2* → N(CH3)2* + SiH3*", "rev-vdW-DF2": [-0.02, 2.3, 4.2, 5.5], "r²SCAN+rVV10": [-0.06, 1.12, 1.3, 3.3, 4.7], "optB88-vdW": [0.06, 1.03, 2.2, 4.1, 5.4], "RPBE": [-0.05, 1.05, 2.0, 3.9, 5.2], "bonds_at_the_saddle": "N–Si 2.64 Å", "log10_prefactor": 13.1}, {"step": "SiH3N(CH3)2* → SiH3N(CH3)2(g)", "rev-vdW-DF2": [2.05, 2.05, -2.8, 0.9, 3.4], "r²SCAN+rVV10": [2.34, 2.34, -5.9, -1.7, 1.3], "optB88-vdW": [1.97, 1.97, -1.9, 1.6, 4.0], "RPBE": [0.81, 0.81, 10.5, 11.8, 12.7], "log10_prefactor": 18.9}], "iPr-dad*": [{"step": "iPr-dad* → CH3CH(CH3)NCHCNCH(CH3)CH3* + H*", "rev-vdW-DF2": [-0.22, 0.49, 9.8, 10.5, 11.0], "r²SCAN+rVV10": [-0.3, 0.52, 9.4, 10.2, 10.7], "optB88-vdW": [-0.2, 0.52, 9.5, 10.2, 10.7], "RPBE": [-0.13, 0.59, 8.7, 9.6, 10.2], "bonds_at_the_saddle": "C–H 1.48 Å", "log10_prefactor": 14.8}, {"step": "iPr-dad* → iPr-dad(g)", "values": "as above"}]}, "the_precursor_alone": {"about": "One dose and purge of the precursor on the clean face at 400 °C, in rev-vdW-DF2's simulation.", "gases_given_off_less_taken_up_per_nm2": {"H2(g)": 16, "HCN(g)": 5.3, "Co(iPr-dad)2(g)": -1.3, "CH3CH(CH3)NCCHNC(CH3)CH3(g)": 0.043, "iPr-dad(g)": 0.0052}, "left_on_each_nm2": {"CHCC*": 5.2, "C2*": 0.15}, "one_of_its_routes": "CoSi(s) + Co(iPr-dad)2(g) → Co2Si(s) + 4 HCN(g) + 4 CHCC* + 12 H2(g)", "steps": [{"step": "Co(iPr-dad)2(g) → Co(iPr-dad)2*", "values": "as above"}, {"step": "Co(iPr-dad)2* → Co(iPr-dad)* + iPr-dad*", "values": "as above"}, {"step": "Co(iPr-dad)* → Co(CH3CH(CH3)NCHCNCH(CH3)CH3)* + H*", "values": "as above"}, {"step": "Co(CH3CH(CH3)NCHCNCH(CH3)CH3)* → Co* + CH3CH(CH3)NCHCNCH(CH3)CH3*", "values": "as above"}, {"step": "iPr-dad* → CH3CH(CH3)NCHCNCH(CH3)CH3* + H*", "values": "as above"}, {"step": "CH3CH(CH3)NCHCNCH(CH3)CH3* → CH3CH(CH3)NCCHNC(CH3)CH3* + H*", "times": "2", "values": "as above"}, {"step": "CH3CH(CH3)NCCHNC(CH3)CH3* → CH3CH(CH3)NCCHN* + CH3CCH3*", "times": "2", "rev-vdW-DF2": [0.17, 1.3, 0.8, 3.1, 4.8], "r²SCAN+rVV10": [-0.01, 1.5, -1.4, 1.3, 3.2], "optB88-vdW": [0.18, 1.11, 2.8, 4.8, 6.2], "RPBE": [0.09, 0.84, 5.6, 7.1, 8.2], "bonds_at_the_saddle": "C–N 2.13 Å", "log10_prefactor": 14.5}, {"step": "CH3CH(CH3)NCCHN* → CH3C(CH3)NCCHN* + H*", "times": "2", "rev-vdW-DF2": [0.51, 1.0, 3.2, 4.9, 6.0], "r²SCAN+rVV10": [0.49, 0.98, 3.5, 5.1, 6.2], "optB88-vdW": [0.61, 1.13, 1.9, 3.7, 5.1], "RPBE": [0.68, 1.2, 1.2, 3.2, 4.6], "bonds_at_the_saddle": "C–H 1.68 Å", "log10_prefactor": 13.7}, {"step": "CH3C(CH3)NCCHN* → CH3C(CH2)NCCHN* + H*", "times": "2", "rev-vdW-DF2": [0.11, 0.58, 7.4, 8.3, 8.9], "r²SCAN+rVV10": [0.13, 0.58, 7.3, 8.3, 8.9], "optB88-vdW": [0.13, 0.64, 6.8, 7.8, 8.5], "RPBE": [0.29, 0.78, 5.3, 6.5, 7.5], "bonds_at_the_saddle": "C–H 1.72 Å", "log10_prefactor": 13.4}, {"step": "CH3C(CH2)NCCHN* → CH3C(CH)NCCHN* + H*", "times": "2", "rev-vdW-DF2": [0.54, 0.75, 7.2, 8.4, 9.3], "r²SCAN+rVV10": [0.6, 0.78, 6.9, 8.2, 9.1], "optB88-vdW": [0.51, 0.77, 7.0, 8.2, 9.1], "RPBE": [0.44, 0.64, 8.4, 9.4, 10.1], "bonds_at_the_saddle": "C–H 1.70 Å", "log10_prefactor": 15.0}, {"step": "CH3C(CH)NCCHN* → CH3C(CH)NC* + HCN*", "times": "2", "rev-vdW-DF2": [0.26, 1.15, 1.9, 4.0, 5.5], "r²SCAN+rVV10": [0.21, 1.18, 1.6, 3.7, 5.2], "optB88-vdW": [0.19, 1.2, 1.4, 3.5, 5.1], "RPBE": [-0.03, 1.08, 2.7, 4.6, 5.9], "bonds_at_the_saddle": "C–C 1.96 Å", "log10_prefactor": 14.1}, {"step": "CH3C(CH)NC* → CH3CCH* + CN*", "times": "2", "rev-vdW-DF2": [0.43, 0.98, 3.0, 4.7, 5.9], "r²SCAN+rVV10": [0.37, 0.94, 3.5, 5.1, 6.3], "optB88-vdW": [0.39, 1.09, 1.8, 3.7, 5.1], "RPBE": [0.35, 1.3, -0.4, 1.9, 3.5], "bonds_at_the_saddle": "N–C 2.06 Å", "log10_prefactor": 13.3}, {"step": "CH3CCH3* → CH3CCH2* + H*", "times": "2", "rev-vdW-DF2": [-0.13, 0.25, 11.3, 11.7, 12.0], "r²SCAN+rVV10": [-0.08, 0.27, 11.1, 11.5, 11.8], "optB88-vdW": [-0.14, 0.27, 11.1, 11.5, 11.8], "RPBE": [-0.11, 0.28, 11.0, 11.4, 11.7], "bonds_at_the_saddle": "C–H 1.75 Å", "log10_prefactor": 13.9}, {"step": "CH3CCH2* → CH3CCH* + H*", "times": "2", "rev-vdW-DF2": [0.71, 1.1, 2.7, 4.5, 5.8], "r²SCAN+rVV10": [0.73, 1.13, 2.4, 4.3, 5.6], "optB88-vdW": [0.72, 1.23, 1.2, 3.3, 4.8], "RPBE": [0.71, 1.24, 1.2, 3.3, 4.7], "bonds_at_the_saddle": "C–H 1.61 Å", "log10_prefactor": 14.2}, {"step": "CH3CCH* → CH3CC* + H*", "times": "4", "rev-vdW-DF2": [0.46, 0.78, 6.2, 7.4, 8.3], "r²SCAN+rVV10": [0.4, 0.72, 6.9, 8.0, 8.8], "optB88-vdW": [0.46, 0.89, 4.9, 6.4, 7.4], "RPBE": [0.34, 1.07, 3.1, 4.9, 6.1], "bonds_at_the_saddle": "C–H 1.78 Å", "log10_prefactor": 14.3}, {"step": "CH3CC* → CH2CC* + H*", "times": "4", "rev-vdW-DF2": [0.53, 0.91, 4.0, 5.5, 6.5], "r²SCAN+rVV10": [0.43, 0.82, 5.0, 6.3, 7.2], "optB88-vdW": [0.71, 1.14, 1.7, 3.5, 4.8], "RPBE": [0.86, 1.29, 0.0, 2.2, 3.7], "bonds_at_the_saddle": "C–H 1.76 Å", "log10_prefactor": 13.5}, {"step": "CH2CC* → CHCC* + H*", "times": "4", "rev-vdW-DF2": [0.18, 0.79, 5.1, 6.4, 7.3], "r²SCAN+rVV10": [0.23, 0.87, 4.2, 5.6, 6.7], "optB88-vdW": [0.18, 0.85, 4.5, 5.8, 6.8], "RPBE": [0.35, 0.99, 2.9, 4.6, 5.8], "bonds_at_the_saddle": "C–H 1.51 Å", "log10_prefactor": 13.3}, {"step": "CN* + H* → HCN*", "times": "2", "rev-vdW-DF2": [-0.12, 0.51, 7.9, 8.8, 9.5], "r²SCAN+rVV10": [-0.09, 0.52, 7.8, 8.8, 9.5], "optB88-vdW": [-0.11, 0.56, 7.3, 8.4, 9.1], "RPBE": [-0.09, 0.56, 7.3, 8.4, 9.1], "bonds_at_the_saddle": "C–H 1.51 Å", "log10_prefactor": 13.3}, {"step": "HCN* → HCN(g)", "times": "4", "rev-vdW-DF2": [1.27, 1.27, 3.6, 5.8, 7.4], "r²SCAN+rVV10": [1.48, 1.48, 1.3, 4.0, 5.8], "optB88-vdW": [1.21, 1.21, 4.3, 6.4, 7.8], "RPBE": [0.67, 0.67, 10.0, 11.1, 11.9], "log10_prefactor": 17.0}, {"step": "2 H* → H2*", "times": "12", "values": "as above"}, {"step": "H2* → H2(g)", "times": "12", "values": "as above"}, {"step": "Co* → Co(s)", "values": "as above"}, {"step": "2 CoSi(s) → Co2Si(s) + Si*", "reaction_energy_eV": {"rev-vdW-DF2": 0.94, "r²SCAN+rVV10": 0.9, "optB88-vdW": 0.84, "RPBE": 0.96}}, {"step": "Co(s) + Si* → CoSi(s)", "values": "as above"}]}, "by_thermodynamics": {"about": "Each reactant's most favourable overall reaction by itself or with the film, whatever its rate, among the calculated solids and this network's gases, by rev-vdW-DF2's free energy at 300 °C.", "Co(iPr-dad)2": {"reaction": "7 CoSi(s) + Co(iPr-dad)2(g) → 4 Co2Si(s) + Si3N4(s) + 8 C(s) + 8 CH4(g)", "electronic energy, and free energy at 200, 300 and 400 °C with each gas at 1 bar, in eV": {"rev-vdW-DF2": [-10.19, -14.91, -15.75, -16.57], "r²SCAN+rVV10": [-11.01, -15.74, -16.58, -17.4], "optB88-vdW": [-11.07, -15.79, -16.63, -17.46], "RPBE": [-9.34, -14.06, -14.9, -15.73]}, "agreement": "The functionals agree on the sign at 300 °C, where they differ by up to 1.73 eV, or 11% of its mean size."}, "SiH3N(CH3)2": {"reaction": "SiH3N(CH3)2(g) → 1/4 Si3N4(s) + 1/4 SiC(s) + H2(g) + 7/4 CH4(g)", "electronic energy, and free energy at 200, 300 and 400 °C with each gas at 1 bar, in eV": {"rev-vdW-DF2": [-2.97, -3.84, -4.0, -4.16], "r²SCAN+rVV10": [-3.24, -4.11, -4.27, -4.43], "optB88-vdW": [-3.0, -3.87, -4.04, -4.19], "RPBE": [-2.63, -3.5, -3.66, -3.82]}, "agreement": "The functionals agree on the sign at 300 °C, where they differ by up to 0.61 eV, or 15% of its mean size."}}, "decomposition_in_the_gas": {"method": "Single points in Gaussian bases in our DFT code, on PBE0-D3(BJ) structures, for the single steps that a search with the learned potential OrbMol-v2 found likeliest. Saddles have transition-state theory's rates, and bonds that break without one a ceiling, from rejoining at every collision. The rates are for 10 Pa of the vapour in 100 Pa of N2, and are forward ones alone, so less is lost where the products rejoin. Surfaces, chains and routes of several steps aren't counted, and can be far faster. Against 5 measured rates of silanes' and aluminium alkyls' eliminations at high pressure, the rates were off by a mean factor of 18.1 in ωB97M-V, 19.8 in PBE0-D3(BJ) and 86.0 in r²SCAN-D4. As free-energy barriers, in ωB97M-V, 8 differences between them of over 0.2 eV (0.68 on average) were 29% off, and 100% had the right sign. So ωB97M-V missed our pass mark (tenfold, with differences under 50% off and 85% right in sign). No transition metal's rate was checked, nor the slowing at low pressure. These rates aren't in the simulation.", "Co(iPr-dad)2": {"fastest_at_400_°C": "Co(iPr-dad)2 → Co(CH3CH(CH3)NCHCHNCHCH3)(iPr-dad) + CH3", "doubts": ["The total lacks Co(iPr-dad)2 → Co(CH3CH(CH3)NCHCHNH)(iPr-dad) + CH3CHCH2, which has no rate but may be faster."], "log10 of a ceiling on the calculated channels' forward rate per second at 200, 300 and 400 °C": {"ωB97M-V": [-4.6, -0.4, 2.6], "PBE0-D3(BJ)": [-3.8, 0.3, 3.2], "r²SCAN-D4": [-2.3, 1.6, 4.3], "ωB97M(2)": [-4.8, -0.5, 2.5]}}, "SiH3N(CH3)2": {"fastest_at_400_°C": "SiH3N(CH3)2 → SiHN(CH3)2 + H2", "log10 of the calculated channels' forward rate per second at 200, 300 and 400 °C": {"ωB97M-V": [-14.8, -9.8, -6.3], "PBE0-D3(BJ)": [-13.4, -8.7, -5.3], "r²SCAN-D4": [-12.9, -8.3, -4.9], "ωB97M(2)": [-15.8, -10.6, -7.0], "CCSD(T)": [-15.0, -10.0, -6.5]}}}}, "simulated_growth": {"about": "Simulated every 25 °C. Growth is the metal's atoms a nm² in the last cycle, and counts from 0.15. It's unlimited, as in chemical vapour deposition, if it's over 30 or if a dose of the precursor by itself still deposits over a quarter as much after 200 to 1,900 s of it, on the shared steps, which lack any traps or routes that this cycle's add. That deposit may then still be changing, by tenfold or more. What one reactant deposits otherwise is named at about that share, and etching is a net loss of the metal. Such rates assume an endless supply of gas. Self-limited growth needn't be saturated, since the cycle may clear the residues that stop a reactant by itself. A window is where growth is self-limited, the metal's share of the deposit is within 9 at.% of the film's, the precursor doesn't go on depositing with its residues, and no foreign solid is named. One is named only if it's favoured at the end of every dose (in unlimited growth, of the precursor's), among the elements and the incomplete set of compounds, nearly all binary, that were calculated. The face also has to hold over one atom a nm² of each of its foreign elements, even if only in whole ligands, so a solid may be favoured within a window too. Of several, the one that gains most for each of its atoms is named, though another may be more stable. Where the cycles swing, and no solid passes that test in all of them, one that passes it in over half of them is named. Wherever growth passed those tests as self-limited, up to five cycles were also run with the precursor's dose 100 times as long, and likewise with that of any co-reactant with Al or Zn. The precursor's part of a deposit is its metal, and that co-reactant's is all the rest. Unless that part was then under 4.5 atoms a nm², or under 7.5 times the usual growth, whole runs followed with the dose 10 and 100 times as long, and one that swings gives its mean. A rise from one length to the next is steep if each usual dose's length adds over 0.15 atoms a nm², and over a quarter of the usual growth. Growth doesn't count as self-limited where that part passes 45 atoms a nm² (80 for the precursor on a metal, with a co-reactant of Si or B, or with one of Al or Zn where the precursor alone deposits under 0.15) with or after a steep rise, even if it then levels off. Where the hundredfold dose gave under 45, but over 13.5 and over 22.5 times the usual growth, a dose 1,000 times as long was run too, which counts only if its own rise is steep. All those runs start from the clean face, which a longer dose can poison sooner, so a rise can be missed. The amounts are given up to 400 °C, and not for the further runs. All four functionals put every checked deposition from a halide, a carbonyl or RuO4 too far uphill, by about half of its enthalpy's mean size, so a lack of growth, or etching, may be false even where they agree.", "doubt": "At 525 to 550 °C in optB88-vdW the deposit rises in step with the precursor's dose, though the precursor alone deposits almost nothing. That run has only the shared steps, and may crowd the precursor's own O, N or Si differently, so either result may be false. The precursor's carbon has no sink in the model's main runs, so any that stays shuts the face, and limits the growth by assumption. A lack of deposition by the precursor alone, or a window's upper end, is therefore no sign that it's stable. In the other limit, if its carbon can also become graphite with no barrier, which may be too easy, the precursor alone first goes on depositing at 275 °C in rev-vdW-DF2. Only bare C atoms and chains become graphite, so any other fragments can jam the face, and delay that by over 100 K. Growth counts as self-limited at 575 to 600 °C in optB88-vdW, but may not be saturated, since at up to 100 K less the deposit rises steeply with a longer dose.", "rev-vdW-DF2": {"outcomes": {"50 to 100 °C": "no growth of CoSi, with solid Si3N4 favoured", "125 to 650 °C": "no growth of CoSi, with solid C favoured"}, "°C": [100, 150, 200, 250, 300, 350, 400], "Co in a cycle": [0.01, 0, 0, 0, 0, 0, 0], "Si in a cycle": [0.02, 0, 0, 0, 0, 0, 0], "Co from the precursor alone, with no sink for its carbon": [0.021, 0.016, 0, 0, 0, 0, 0], "Co from the precursor alone, if its residues can form solids, and its carbon graphite, with no barrier": [0.021, 0.016, 0.0053, 0.01, 0.84, 1.7, 8.8], "still_changing_in_the_last_cycle": "150, 550 to 575 and 650 °C", "C left in broken ligands by its first dose": [14, 14, 15, 16, 16, 16, 16], "at_400_°C_where_the_cycles_give_no_growth": {"left_on_each_nm2": {"Si*": 15, "CHCC*": 3.7, "C2*": 1.9}, "most_limiting_step": "Co(iPr-dad)2* → Co(iPr-dad)* + iPr-dad*, in the dose and purge of Co(iPr-dad)2. Its barrier on the bare face is 0.00 eV. Made ten times faster both ways, it raises the growth a few cycles later from 0.00085 to 0.0015, the most of 31 tried that pile up no residue. Over the last 20 of 200 more cycles the mean growth is 0.0013 with that haste, and 0.00057 without."}}, "r²SCAN+rVV10": {"outcomes": {"50 to 225 °C": "no growth of CoSi, with solid Si3N4 favoured", "250 to 650 °C": "no growth of CoSi, with solid SiC favoured"}, "°C": [100, 150, 200, 250, 300, 350, 400], "Co in a cycle": [0, 0, 0, 0, 0, 0, 0], "Si in a cycle": [0, 0.0073, 0, 0, 0, 0, 0], "Co from the precursor alone, with no sink for its carbon": [0, 0, 0.01, 0, 0, 0, 0], "Co from the precursor alone, if its residues can form solids, and its carbon graphite, with no barrier": [0, 0, 0.011, 0, 0.66, 1.7, 10], "still_changing_in_the_last_cycle": "175 °C", "C left in broken ligands by its first dose": [14, 14, 14, 14, 15, 14, 15], "at_400_°C_where_the_cycles_give_no_growth": {"left_on_each_nm2": {"Si*": 15, "CHCC*": 3.0, "C2*": 2.7}, "most_limiting_step": "The face is still slowly filling with C, of which the doses remove less than they bring."}}, "optB88-vdW": {"outcomes": {"50 to 75 °C": "no growth of CoSi, with solid Si3N4 favoured", "100 °C": "no growth of CoSi, with solid C favoured", "125 °C": "no growth of CoSi, with solid Si3N4 favoured", "150 to 425 °C": "no growth of CoSi, with solid C favoured", "450 °C": "self-limited growth, off the film's composition, with solid C favoured", "475 to 550 °C": "growth, off the film's composition, with solid C favoured; the deposit rises steeply with a longer dose of Co(iPr-dad)2, to several layers", "575 to 600 °C": "self-limited growth, off the film's composition, with solid C favoured", "625 to 650 °C": "no growth of CoSi, with solid C favoured"}, "°C": [100, 150, 200, 250, 300, 350, 400], "Co in a cycle": [0, 0, 0, 0, 0, 0, 0.02], "Si in a cycle": [0, 0.0088, 0, 0, 0, 0, 0.04], "Co from the precursor alone, with no sink for its carbon": [0.015, 0.029, 0, 0, 0, 0, 0.013], "Co from the precursor alone, if its residues can form solids, and its carbon graphite, with no barrier": [0.015, 0.029, 0, 0.0064, 0.5, 1.6, 4.6], "still_changing_in_the_last_cycle": "150 °C", "where_the_layer_swings_from_cycle_to_cycle_so_that_the_last_ones'_mean_is_given": "475 to 500 °C", "C left in broken ligands by its first dose": [14, 14, 13, 16, 16, 16, 16], "at_400_°C_where_the_cycles_give_no_growth": {"left_on_each_nm2": {"Si*": 13, "CHCC*": 5.1, "C2*": 0.24}, "most_limiting_step": "C2H2* → C2H2(g), in the dose and purge of SiH3N(CH3)2. Its barrier on the bare face is 1.93 eV. Made ten times faster both ways, it raises the growth a few cycles later from 0.02 to 0.086, the most of 42 tried that pile up no residue. Over the last 20 of 200 more cycles the mean growth is 0.086 with that haste, and 0.02 without."}}, "RPBE": {"outcomes": {"50 to 175 °C": "no growth of CoSi, with solid C favoured", "200 to 650 °C": "no growth of CoSi"}, "°C": [100, 150, 200, 250, 300, 350, 400], "Co in a cycle": [0, 0, 0, 0, 0, 0, 0], "Si in a cycle": [0, 0, 0, 0, 0, 0, 0], "Co from the precursor alone, with no sink for its carbon": [0, 0, 0, 0, 0, 0, 0], "Co from the precursor alone, if its residues can form solids, and its carbon graphite, with no barrier": [0, 0, 0, 0, 0, 0, 0], "C left in broken ligands by its first dose": [0, 0, 0, 0, 0, 0, 0], "at_400_°C_where_the_cycles_give_no_growth": {"left_on_each_nm2": {"Si*": 13, "C2*": 0.1}}}, "rev-vdW-DF2, if every adsorbate crowds every other": {"50 to 75 °C": "no growth of CoSi, with solid Si3N4 favoured", "100 to 650 °C": "no growth of CoSi"}}, "one_simulated_cycle": {"about": "Cycle 100 of rev-vdW-DF2's simulation at 400 °C, on each nm². Only the largest amounts are given.", "doses": [{"dose": "Co(iPr-dad)2", "gases_given_off_less_taken_up": {}, "left_after_its_purge": {"Si*": 15, "CHCC*": 3.7, "C2*": 1.9}, "change_in_solids": {}}, {"dose": "SiH3N(CH3)2", "gases_given_off_less_taken_up": {"H2(g)": 0.01}, "left_after_its_purge": {"Si*": 15, "CHCC*": 3.7, "C2*": 1.9}, "change_in_solids": {}}]}, "simulated_window_up_to_400_°C": {"rev-vdW-DF2": "none", "r²SCAN+rVV10": "none", "optB88-vdW": "none", "RPBE": "none", "agreement": "No functional has one.", "rev-vdW-DF2, if every adsorbate crowds every other": "none"}}